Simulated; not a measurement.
{"material": "amorphous Ge₄₅Ga₁₆Se₃₉", "family": "infrared chalcogenide glasses", "design": {"base": "Ge", "second": "Se", "second_percent": 39, "third": "Ga", "third_percent": 16, "fourth": null, "fourth_percent": 0}, "nominal_atomic_percent": {"Ga": 16.0, "Ge": 45.0, "Se": 39.0}, "method": "One cell of this glass, which learned potentials quenched from the melt and DFT then relaxed. One cell's values scatter about the glass's. The melts were cooled under a load, which was chosen to bring six trial glasses near their measured densities. So fast a quench leaves more disorder than a real glass has, and the composition may really crystallise or unmix. VASP then calculated the cells in r²SCAN+rVV10 at one k-point, without spin. A cell counts as relaxed if no force is over 0.15 eV/Å. A learned potential proposes how the ions follow a strain or a field, and directions in which it slides are pinned. That can leave one cell's modulus a fifth too high. The moduli are Voigt's averages, an upper bound. Neighbours are counted within 0.4 Å of the sum of their covalent radii but not across four-membered rings, and their means are over the atoms. The mean bond length averages each kind of bond's median. The formation energy is from the elements' crystals and molecules, whose runs had their own cutoff and k-meshes, with no correction. The electrons' responses are plain r²SCAN's. The spectrum is of independent electrons on a finer mesh, with the empty bands raised by HSE06's shift. Tauc's line is fitted where α is 100,000 to 400,000 per cm. The index is at 1550 nm, from that spectrum alone. The index leaves out the defects' absorption, below the Tauc gap or under 0.25 eV in r²SCAN. A nearly gapless cell's index can be a fifth from the others'.", "check_against_measurements": {"summary": "Against measurements on chalcogenide films and glasses, this method's mean error, and its root-mean-square error in a change, were: density 3% low and 4% (32 cases, and 1 with no value); Young's modulus 14% low and 20% (32 cases); index 7% high and 11% (18 cases); dielectric constant κ 4% high and 24% (8 cases, and 2 with no value); Tauc gap 22% low and 29% (27 cases). Over amorphous materials of all sorts, they were 1% high and 2% for 50 bond lengths, and 1% high and 13% for 53 coordination numbers. Between like materials the Tauc gap did no better than predicting no change. There were too few cases to judge dielectric constant κ. No formation energy or thermal conductivity was compared.", "properties": {"density": {"bar": "met", "least_change_taken_as_resolved": "10%"}, "Young's modulus": {"bar": "missed, with an error in a change of 20%, against a bar of 13% and 44% for predicting no change", "least_change_taken_as_resolved": "22%"}, "refractive index": {"bar": "missed, with an error in a change of 11%, against a bar of 3.5% and 22% for predicting no change", "least_change_taken_as_resolved": "13%"}, "mean bond length": {"bar": "missed, with an error in a change of 2.7% among films, against a bar of 2% and 22% for predicting no change", "least_change_taken_as_resolved": "4%"}, "mean coordination number": {"bar": "missed, with an error in a change of 13% (15% among films), against a bar of 10% and 69% for predicting no change", "least_change_taken_as_resolved": "17%"}}, "failed": {"Tauc gap, between like materials": "an error in a change of 29%, against a bar of 9% and 24% for predicting no change"}}, "atoms_in_the_cell": {"Ga": 16, "Ge": 45, "Se": 39}, "density_g_per_cm3": 5.013, "youngs_modulus_gpa": 53.922, "mean_coordination": 3.38, "mean_bond_length_angstrom": 2.474, "formation_energy_ev_per_atom": -0.193, "refractive_index": 3.88, "tauc_gap_ev": 0.906, "bulk_modulus_gpa": 37.042, "shear_modulus_gpa": 21.442, "electronic_dielectric_constant": 12.278, "hse06_gap_between_levels_at_gamma_ev": 0.79, "failures": [], "structure_from_the_learned_potential": {"cubic_cell_side_angstrom": 13.573, "positions_angstrom": {"Ga": [[7.131, 8.277, 3.184], [0.966, 11.143, 4.165], [5.974, 5.41, 8.756], [0.477, 9.537, 11.964], [11.193, 11.75, 5.148], [4.814, 7.341, 5.984], [1.676, 13.424, 10.517], [5.601, 0.936, 6.253], [4.784, 5.432, 2.493], [0.103, 13.387, 0.13], [3.685, 3.78, 4.916], [6.179, 11.754, 2.519], [12.061, 4.383, 4.267], [2.428, 2.706, 1.291], [11.679, 3.187, 8.99], [3.966, 11.721, 13.128]], "Ge": [[7.02, 10.146, 6.922], [0.816, 7.542, 13.347], [12.529, 7.079, 1.517], [8.701, 3.525, 10.13], [4.608, 1.781, 0.749], [6.202, 1.756, 2.638], [8.835, 7.827, 9.462], [12.839, 1.058, 3.792], [1.023, 5.645, 9.325], [7.907, 12.64, 0.933], [8.695, 0.673, 7.472], [10.222, 1.349, 3.656], [13.051, 7.087, 7.91], [10.046, 11.347, 0.8], [8.551, 11.938, 10.602], [11.347, 10.845, 2.842], [11.772, 5.962, 6.119], [3.539, 11.183, 7.138], [3.667, 2.69, 8.647], [4.201, 8.464, 9.97], [13.193, 9.382, 7.068], [4.884, 0.241, 12.357], [11.714, 5.833, 11.534], [10.071, 7.505, 5.204], [4.807, 9.187, 7.565], [4.534, 6.878, 12.403], [7.435, 12.212, 8.389], [0.564, 5.641, 11.807], [5.613, 3.45, 12.948], [7.775, 2.419, 12.179], [3.433, 5.209, 8.662], [7.399, 2.634, 6.634], [11.62, 8.508, 3.505], [8.381, 8.094, 7.01], [6.331, 8.737, 12.554], [8.527, 1.224, 1.897], [11.063, 6.804, 9.345], [11.174, 12.547, 10.71], [10.162, 9.417, 12.685], [1.575, 3.515, 12.677], [3.926, 0.551, 10.005], [7.322, 13.48, 12.222], [5.055, 12.942, 8.11], [1.353, 10.787, 8.16], [8.237, 9.518, 11.171]], "Se": [[1.737, 9.03, 9.836], [10.999, 10.347, 7.106], [0.217, 8.834, 4.756], [10.59, 7.06, 13.454], [3.676, 4.007, 11.503], [9.295, 13.278, 5.226], [1.156, 0.777, 2.1], [3.261, 1.872, 6.284], [5.986, 3.866, 3.972], [9.826, 3.462, 4.512], [9.007, 3.088, 0.545], [4.129, 10.818, 1.702], [12.54, 4.754, 1.914], [11.861, 9.92, 10.99], [0.461, 3.398, 8.629], [4.794, 7.64, 3.545], [11.276, 13.226, 13.368], [13.363, 12.873, 5.462], [2.992, 5.722, 6.241], [10.991, 3.555, 11.353], [2.517, 4.566, 2.875], [1.52, 11.744, 12.453], [0.076, 2.806, 5.094], [0.106, 12.619, 8.928], [6.105, 5.575, 0.505], [10.332, 4.903, 7.836], [10.855, 0.945, 8.537], [4.987, 10.46, 11.268], [5.185, 0.058, 3.946], [3.005, 7.764, 0.606], [0.001, 11.092, 1.948], [3.251, 11.185, 4.758], [6.885, 6.122, 6.588], [7.567, 9.249, 1.014], [0.365, 1.511, 11.835], [7.586, 5.951, 10.524], [7.341, 10.406, 4.369], [6.174, 2.916, 8.844], [8.703, 6.516, 3.479]]}}, "structure_relaxed_by_dft": {"cubic_cell_side_angstrom": 13.522, "positions_angstrom": {"Ga": [[7.109, 8.281, 3.161], [0.896, 11.191, 4.256], [6.049, 5.413, 8.702], [0.448, 9.48, 11.931], [11.096, 11.79, 5.173], [4.799, 7.267, 5.882], [1.663, 13.425, 10.544], [5.458, 0.858, 6.152], [4.707, 5.422, 2.383], [0.307, 13.199, 0.469], [3.584, 3.754, 4.889], [6.166, 11.702, 2.434], [11.997, 4.352, 4.239], [2.542, 2.647, 1.262], [11.795, 3.04, 8.677], [3.936, 11.635, 13.065]], "Ge": [[6.953, 10.076, 6.917], [0.702, 7.402, 13.225], [12.447, 7.17, 1.554], [8.99, 3.003, 9.854], [4.742, 1.925, 0.602], [6.196, 1.794, 2.597], [8.916, 7.798, 9.488], [12.837, 0.967, 3.282], [0.985, 5.625, 9.313], [7.936, 12.767, 1.039], [8.384, 0.521, 7.188], [10.282, 1.458, 3.8], [12.867, 7.074, 8.049], [10.071, 11.518, 0.851], [8.554, 11.95, 10.561], [11.262, 10.832, 2.883], [11.782, 5.943, 6.121], [3.454, 11.068, 7.165], [3.681, 2.707, 8.614], [4.068, 8.329, 9.934], [12.981, 9.374, 7.157], [4.892, 0.215, 12.323], [11.228, 5.249, 11.864], [10.032, 7.448, 5.208], [4.763, 9.063, 7.524], [4.558, 6.876, 12.358], [7.325, 12.107, 8.374], [0.227, 5.443, 11.732], [5.813, 3.524, 12.731], [7.929, 2.284, 12.015], [3.461, 5.27, 8.664], [7.253, 2.596, 6.425], [11.567, 8.512, 3.541], [8.418, 8.108, 7.041], [6.365, 8.764, 12.517], [8.576, 1.401, 2.019], [11.021, 6.48, 9.589], [11.158, 12.667, 10.789], [10.174, 9.606, 12.769], [1.653, 3.575, 12.681], [3.913, 0.553, 9.978], [7.315, 13.379, 12.236], [4.97, 12.861, 8.07], [1.231, 10.795, 8.152], [8.318, 9.556, 11.175]], "Se": [[1.621, 8.979, 9.777], [10.831, 10.421, 7.168], [0.163, 8.847, 4.879], [10.46, 7.446, 0.174], [3.763, 4.142, 11.452], [9.08, 13.152, 5.034], [1.926, 0.464, 2.043], [3.159, 1.844, 6.293], [5.89, 3.895, 3.926], [9.729, 3.561, 4.71], [9.09, 3.094, 0.43], [4.118, 10.695, 1.671], [12.245, 4.84, 1.881], [11.807, 10.069, 11.001], [0.581, 3.405, 8.341], [4.757, 7.634, 3.46], [11.412, 13.357, 13.496], [13.199, 12.977, 5.369], [2.949, 5.717, 6.219], [11.216, 2.88, 11.006], [2.468, 4.53, 2.849], [1.516, 11.668, 12.403], [0.093, 2.723, 4.764], [0.091, 12.723, 8.896], [6.2, 5.609, 0.477], [10.312, 4.828, 7.806], [10.345, 0.942, 8.551], [4.923, 10.419, 11.093], [5.081, 0.074, 3.826], [2.909, 7.568, 0.564], [0.021, 10.963, 1.998], [3.199, 11.126, 4.79], [6.933, 6.14, 6.529], [7.526, 9.415, 1.062], [0.542, 1.5, 11.982], [7.534, 6.044, 10.477], [7.301, 10.386, 4.373], [6.194, 2.931, 8.711], [8.646, 6.503, 3.482]]}}, "run_times": ["melt and quench on a learned NEP in LAMMPS, and an anneal on PET-MAD-S 1.6, 6 runs (100 atoms): 1,184 to 1,480 s each on 4 vCPUs (AMD EPYC).", "r²SCAN+rVV10 relaxation in VASP, 6 runs (100 atoms): 377 to 938 s each on 16 vCPUs (AMD EPYC, Intel Xeon).", "r²SCAN response to a field in VASP, with no result, 3 runs: 71 to 136 s each on 16 vCPUs (AMD EPYC).", "r²SCAN+rVV10 elastic constants in VASP, 6 runs (100 atoms): 563 to 1,208 s each on 16 vCPUs (AMD EPYC, Intel Xeon).", "HSE06 levels in VASP, 4 runs (100 atoms): 163 to 517 s each on 16 vCPUs (AMD EPYC).", "r²SCAN optical spectrum in VASP, 4 runs (100 atoms): 531 to 716 s each on 16 vCPUs (AMD EPYC).", "r²SCAN response to a field in VASP (100 atoms): 2,221 s on 16 vCPUs (AMD EPYC).", "r²SCAN+rVV10 force constants in VASP (100 atoms): 577 s on 16 vCPUs (AMD EPYC)."]}